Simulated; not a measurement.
{"formula": "LiLa2HO3", "space_group": "Immm", "property": "spin–orbit splittings at the band edges", "method": {"name": "r²SCAN with spin–orbit coupling", "program": "dft", "known_error": "In our tests on 11 semiconductors with no atom heavier than tellurium, r²SCAN's split-off energies were typically 5% under the measured ones (in Carrier and Wei, arXiv:cond-mat/0403409), while its gaps are usually too narrow, and its spin splittings have had only one test against measurement (Sakano et al., arXiv:1205.3005)."}, "notes": ["The bands, and so the gap, were made self-consistent with spin–orbit coupling, with no atom moved.", "The crystal has an inversion, which with time reversal keeps every level twofold, so no band's spins are split.", "Coordinates of k are in the reciprocal axes of the conventional cell.", "The remaining notes are on the crystal's structure and ground state.", "The gap in r²SCAN is typically 20 to 30% too narrow, by our tests."], "values": {"r²SCAN_gap_without_the_coupling_eV": 2.36, "r²SCAN_gap_with_the_coupling_eV": 2.37, "valence_top_at": "zone-boundary point k = (0, 0.5, 0.5)", "conduction_bottom_at": "near k = (0, 0, 0.54)", "valence_spin_splitting_meV": 0, "valence_spin_splitting_coefficient_α_eV_Å": 0, "conduction_spin_splitting_meV": 0, "conduction_spin_splitting_coefficient_α_eV_Å": 0}, "structure": {"cell": {"a": 3.569, "b": 3.77, "c": 12.906}, "sites": [["Li", "2a", 0, 0, 0], ["La", "4i", 0, 0, 0.3636], ["O", "2d", 0.5, 0, 0.5], ["O", "4i", 0, 0, 0.1768], ["H", "2b", 0, 0.5, 0.5]], "relaxed_in": "r²SCAN", "starting_structure": "a calculated one from the Materials Project"}, "ground_state": {"method": "r²SCAN", "program": "dft", "energy_above_hull_meV_per_atom": 0, "magnetic_order": "none"}, "notes_on_the_results": {"notes": ["Without the coupling, neither edge is a threefold level that lies clear of the other bands, so no split-off energy is given."]}, "run_times": {"this_property": ["r²SCAN+SOC single point with band energies (7 atoms, 100 k-points, with a search for the band edges over many further k-points): 6 s on 16 vCPUs (AMD EPYC)."]}}